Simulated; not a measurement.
{"formula": "AgPbOBr", "space_group": "P4/nmm", "property": "electronic permittivity and Born charges", "method": {"name": "HSE06 perturbation theory, with the ions held, on the structure from r²SCAN+rVV10", "program": "dft", "known_error": "In our tests of HSE06 on 19 crystals without moments, the electronic permittivity was typically 2% from the measured one, and at worst 35% too low."}, "notes": ["The values leave out spin–orbit coupling.", "The remaining notes are on the crystal's structure and ground state.", "r²SCAN+rVV10 puts Cu's and Ag's filled d levels too high, so such a compound's gap is typically 0.8 to 1.5 eV too narrow, and can close."], "caution": "Some of these results are doubtful; see the notes after them.", "values": {"electronic_permittivity": null, "refractive_index": null, "principal_refractive_indices": null, "birefringence": null, "reflectance_below_the_gap": null, "electronic_polarisability_Å3_per_formula_unit": null, "electronic_permittivity_tensor": null, "born_charges_e": null}, "structure": {"origin_choice": 2, "cell": {"a": 3.914, "c": 13.8}, "sites": [["Ag", "2c", 0.25, 0.25, 0.4228], ["Pb", "2c", 0.25, 0.25, 0.9118], ["O", "2a", 0.75, 0.25, 0], ["Br", "2c", 0.25, 0.25, 0.6247]], "relaxed_in": "r²SCAN+rVV10", "starting_structure": "a calculated one from the Materials Project"}, "ground_state": {"method": "r²SCAN+rVV10", "program": "dft", "energy_above_hull_meV_per_atom": 86, "magnetic_order": "none"}, "notes_on_the_results": {"notes": ["Those differ slightly, which adds to the error of any difference between the runs, and can by itself fail a check.", "The numbers that follow are only as calculated, and are too unsure to count as results. The response to a field didn't converge with the k-points of our usual mesh, and no finer one was run.", "Electronic permittivity ε∞, with the ions held: 4.28 in the plane of a and b and 3.69 along c, with a mean of 4.08. Well below the gap and above the vibrations, the mean gives a refractive index of 2.020, and the birefringence is 0.148, with the lower index for a field along c.", "Born charges in e, as means over directions: Ag +1.30 (principal values +0.83, +1.54 and +1.54), Pb +2.47 (principal values +1.53, +2.94 and +2.94), O −2.47 (principal values −2.94, −2.94 and −1.51), Br −1.31 (principal values −1.53, −1.53 and −0.85).", "Where the gap without exact exchange is narrow or closed, as it is here, HSE06's electronic permittivity can be far off.", "The structure's stability wasn't tested in HSE06. In r²SCAN+rVV10 a vibration at Γ is imaginary, at 22i cm⁻¹."]}, "run_times": {"this_property": ["HSE06 single point (8 atoms, 36 k-points): 16 s on 16 vCPUs (Intel Xeon).", "HSE06 DFPT permittivity and Born charges with their ground state (8 atoms, 36 k-points): 4.3 min on 16 vCPUs (Intel Xeon).", "r²SCAN DFPT permittivity and Born charges with their ground state (8 atoms, 36 k-points): 1.9 min on 4 vCPUs (Intel Xeon).", "r²SCAN DFPT permittivity and Born charges with their ground state (8 atoms, 196 k-points, 676-point k-mesh for the density and further k-points of its own for the field's response): 45 s on 16 vCPUs (AMD EPYC).", "Together these used 93 vCPU-minutes."]}}